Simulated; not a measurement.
{"material": "amorphous Zr₀.₈Al₀.₂O₁.₃₈N₀.₃₅ on Ge", "family": "amorphous insulators on silicon, germanium and other cubic channels", "design": {"channel": "Ge", "host": "Zr", "guest": "Al", "share": 0.2, "nitrogen": 0.2}, "what": "one periodic stack of amorphous Zr₀.₈Al₀.₂O₁.₃₈N₀.₃₅ and Ge(001), with two interfaces", "formula": "Al10Zr40Ge88N20O81", "method": "A stack is periodic, with two abrupt interfaces on Ge(001), and has no native oxide, interlayer, hydrogen or fixed charge. The insulator has just enough extra anions to take the electrons of the faces' cut bonds. The insulator was melted and quenched between the faces by the learned potential PET-MAD, with every mass set to 25 u, under restraints that keep the channel whole, its back bonds free of anions, the anions apart and the film unpolarised. Then r²SCAN relaxed it for up to about eight steps at one k-point, with the channel's inner planes held, and lined up the two sides by the potentials at their atoms. The insulator's edges are medians over 6 cells of the glass alone, which PET-MAD quenched and r²SCAN relaxed. They are from PBE0 with 1/ε∞ of exact exchange, in one snapshot of PET-MAD's zero-point and 300 K vibrations. The channel's edges are HSE06's at r²SCAN's lattice, with the valence edge raised as spin–orbit coupling raises r²SCAN's. The code is our DFT code, but for the channel's lattice and spin–orbit shift and the glass's ε∞, which are VASP's.", "check_against_measurements": {"summary": "This method failed its check, against internal photoemission from one group on 12 channels and photoemission from seven groups on silicon. Between channels, a change in the insulator's conduction edge over the channel's valence edge was 0.68 eV off (root mean square), where 0.5 was allowed and predicting no change gives 0.70. A change of insulator was 0.69 eV off for electrons, against 0.64, and 0.87 for holes, against 0.92. Without silica, both were about twice as far off as predicting no change. Against internal photoemission, the conduction edges of insulators other than silica lay 0.5 eV too low on silicon, on average, and 0.5 eV too high on germanium. Barriers for holes were 0.7 eV too high on average, and Al₂O₃'s and HfO₂'s on silicon 0.9 to 2.3 eV too high. Nine of the alloy channels weren't compared, SiGe among them. The channel's gap, which the barrier for electrons subtracts, is unchecked, as are the density, the permittivity and the bonds.", "properties": {}}, "caveats": ["The potential feels no long-range field, and it sets where the ions near the interface end up, and so the interface's dipole. Melting eight pairs again in r²SCAN moved their mean barriers by up to 0.7 eV, and the standard errors leave that out.", "A stack has a gap if r²SCAN gives it over 0.3 eV at its one k-point. The others are averaged in, and the mean is unsound if they are the majority.", "By our own rule, a cell is partly crystallised if its cations' strongest Bragg peak is over half a perfect crystal's. Glassy ones have 0.15 to 0.4 of it, and some lie between.", "The hybrid's gaps of these glasses can miss those of real films by about 2 eV either way. Silica's is 9.9 eV against a measured 8.9 (Afanas'ev and Stesmans, 2000)."], "this_stack": {"electron_barrier_ev": 1.16, "hole_barrier_ev": 2.637, "r2scan_gap_at_one_k_point_ev": 0.609}, "mean_of_all_stacks": {"electron_barrier_ev": 1.88, "hole_barrier_ev": 1.919, "percent_with_a_gap": 80.0}, "partly_crystallised": false, "strongest_bragg_peak_of_the_cations": 0.364, "mean_atom_of_the_channel_faces": {"bonds_to_insulator_anions": 2.0, "bonds_to_insulator_cations": 0.0, "bonds_along_the_face": 0.0, "share_with_under_four_bonds": 0.062}, "largest_force_left_ev_angstrom": 0.096, "quench_ps": 13.8, "structure_from_learned_potential": {"lattice_angstrom": [[11.361, 0.0, 0.0], [0.0, 11.361, 0.0], [0.0, 0.0, 32.035]], "sites_fractional": [["Ge", 0.0399, 0.0797, 0.4473], ["Ge", 0.25, 0.2699, 0.4411], ["Ge", 0.0265, 0.5119, 0.4408], ["Ge", 0.238, 0.7471, 0.4451], ["Ge", 0.5291, 0.0148, 0.4471], ["Ge", 0.7435, 0.2323, 0.4445], ["Ge", 0.5568, 0.5023, 0.4526], ["Ge", 0.7296, 0.7228, 0.4517], ["Ge", 0.1368, 0.3857, 0.3926], ["Ge", 0.3818, 0.1311, 0.4034], ["Ge", 0.1258, 0.8995, 0.4058], ["Ge", 0.3917, 0.6187, 0.4078], ["Ge", 0.6299, 0.3676, 0.3987], ["Ge", 0.8828, 0.1323, 0.3966], ["Ge", 0.6282, 0.8647, 0.4022], ["Ge", 0.8747, 0.6291, 0.4032], ["Ge", 0.0038, 0.2578, 0.3529], ["Ge", 0.2566, 0.0056, 0.3573], ["Ge", 0.0019, 0.7588, 0.3589], ["Ge", 0.2644, 0.5132, 0.3546], ["Ge", 0.4991, 0.2504, 0.3553], ["Ge", 0.7524, 0.9971, 0.3567], ["Ge", 0.4985, 0.749, 0.3573], ["Ge", 0.7546, 0.5013, 0.3565], ["Ge", 0.125, 0.125, 0.3103], ["Ge", 0.375, 0.375, 0.3103], ["Ge", 0.125, 0.625, 0.3103], ["Ge", 0.375, 0.875, 0.3103], ["Ge", 0.625, 0.125, 0.3103], ["Ge", 0.875, 0.375, 0.3103], ["Ge", 0.625, 0.625, 0.3103], ["Ge", 0.875, 0.875, 0.3103], ["Ge", 0.0, 0.0, 0.266], ["Ge", 0.25, 0.25, 0.266], ["Ge", 0.0, 0.5, 0.266], ["Ge", 0.25, 0.75, 0.266], ["Ge", 0.5, 0.0, 0.266], ["Ge", 0.75, 0.25, 0.266], ["Ge", 0.5, 0.5, 0.266], ["Ge", 0.75, 0.75, 0.266], ["Ge", 0.125, 0.375, 0.2217], ["Ge", 0.375, 0.125, 0.2217], ["Ge", 0.125, 0.875, 0.2217], ["Ge", 0.375, 0.625, 0.2217], ["Ge", 0.625, 0.375, 0.2217], ["Ge", 0.875, 0.125, 0.2217], ["Ge", 0.625, 0.875, 0.2217], ["Ge", 0.875, 0.625, 0.2217], ["Ge", 0.0, 0.25, 0.1773], ["Ge", 0.25, 0.0, 0.1773], ["Ge", 0.0, 0.75, 0.1773], ["Ge", 0.25, 0.5, 0.1773], ["Ge", 0.5, 0.25, 0.1773], ["Ge", 0.75, 0.0, 0.1773], ["Ge", 0.5, 0.75, 0.1773], ["Ge", 0.75, 0.5, 0.1773], ["Ge", 0.125, 0.125, 0.133], ["Ge", 0.375, 0.375, 0.133], ["Ge", 0.125, 0.625, 0.133], ["Ge", 0.375, 0.875, 0.133], ["Ge", 0.625, 0.125, 0.133], ["Ge", 0.875, 0.375, 0.133], ["Ge", 0.625, 0.625, 0.133], ["Ge", 0.875, 0.875, 0.133], ["Ge", 0.0068, 0.9944, 0.0875], ["Ge", 0.2498, 0.2501, 0.0854], ["Ge", 0.0073, 0.4945, 0.0888], ["Ge", 0.2508, 0.752, 0.085], ["Ge", 0.499, 0.9985, 0.0885], ["Ge", 0.7521, 0.25, 0.0903], ["Ge", 0.4971, 0.5029, 0.0869], ["Ge", 0.7492, 0.7512, 0.0883], ["Ge", 0.1347, 0.385, 0.0388], ["Ge", 0.3681, 0.1107, 0.0422], ["Ge", 0.1377, 0.8862, 0.0377], ["Ge", 0.3831, 0.6293, 0.0383], ["Ge", 0.6202, 0.3684, 0.0466], ["Ge", 0.8856, 0.1331, 0.0482], ["Ge", 0.6319, 0.8831, 0.0442], ["Ge", 0.8715, 0.6146, 0.0479], ["Ge", 0.9855, 0.2719, 0.0005], ["Ge", 0.3162, 0.9752, 0.9789], ["Ge", 0.0038, 0.7323, 0.0063], ["Ge", 0.2364, 0.535, 0.9883], ["Ge", 0.5132, 0.2266, 0.0033], ["Ge", 0.7406, 0.0355, 0.0047], ["Ge", 0.5161, 0.7623, 0.9958], ["Ge", 0.7821, 0.4561, 0.0069], ["Zr", 0.802, 0.9926, 0.512], ["Zr", 0.8419, 0.6381, 0.601], ["O", 0.173, 0.5683, 0.8076], ["Al", 0.4647, 0.0433, 0.78], ["N", 0.5977, 0.7592, 0.6318], ["O", 0.6498, 0.3207, 0.5823], ["O", 0.246, 0.3759, 0.8718], ["O", 0.9974, 0.6299, 0.6399], ["Zr", 0.9211, 0.2311, 0.7051], ["Zr", 0.1936, 0.7029, 0.6275], ["Zr", 0.1864, 0.1423, 0.7468], ["O", 0.0396, 0.8883, 0.8873], ["N", 0.8874, 0.3882, 0.7361], ["O", 0.6215, 0.1075, 0.8984], ["O", 0.2302, 0.0162, 0.7058], ["O", 0.9955, 0.0835, 0.7294], ["N", 0.0349, 0.4676, 0.4961], ["N", 0.0568, 0.2113, 0.5656], ["Zr", 0.964, 0.8488, 0.8271], ["Zr", 0.0788, 0.9938, 0.5821], ["Zr", 0.0503, 0.7168, 0.9149], ["O", 0.2703, 0.7765, 0.7407], ["Zr", 0.9377, 0.1905, 0.8368], ["Zr", 0.2593, 0.2196, 0.8402], ["O", 0.0957, 0.8045, 0.6762], ["N", 0.8049, 0.3084, 0.4891], ["Zr", 0.7151, 0.4176, 0.5324], ["Al", 0.8691, 0.7308, 0.7609], ["O", 0.6302, 0.0174, 0.6312], ["Zr", 0.2488, 0.5588, 0.8674], ["Al", 0.4559, 0.5835, 0.6807], ["Al", 0.9501, 0.7573, 0.6703], ["O", 0.4345, 0.2259, 0.5469], ["Zr", 0.9375, 0.5073, 0.6903], ["Zr", 0.5946, 0.2273, 0.8456], ["N", 0.5231, 0.697, 0.7149], ["O", 0.0028, 0.3414, 0.6567], ["O", 0.1925, 0.5978, 0.5709], ["Zr", 0.3349, 0.9014, 0.5337], ["O", 0.5195, 0.1451, 0.743], ["O", 0.4892, 0.8896, 0.7767], ["Zr", 0.0963, 0.4065, 0.7793], ["Zr", 0.3405, 0.1286, 0.661], ["O", 0.1019, 0.5049, 0.7237], ["O", 0.4283, 0.5267, 0.8709], ["Zr", 0.7291, 0.3494, 0.7674], ["Zr", 0.6015, 0.5143, 0.8469], ["O", 0.2865, 0.5008, 0.9374], ["O", 0.7516, 0.5555, 0.8879], ["N", 0.7641, 0.8343, 0.789], ["O", 0.2882, 0.3032, 0.6285], ["O", 0.225, 0.7294, 0.892], ["O", 0.261, 0.336, 0.7851], ["O", 0.3187, 0.0949, 0.7921], ["Zr", 0.63, 0.1058, 0.6917], ["O", 0.3448, 0.3604, 0.4701], ["O", 0.8037, 0.9889, 0.957], ["O", 0.6148, 0.7256, 0.9535], ["Zr", 0.6247, 0.871, 0.8246], ["O", 0.5543, 0.5139, 0.644], ["O", 0.3747, 0.4677, 0.7075], ["O", 0.7722, 0.2429, 0.8226], ["O", 0.5295, 0.2163, 0.6457], ["O", 0.244, 0.7691, 0.5015], ["O", 0.9382, 0.0899, 0.4913], ["Zr", 0.2936, 0.4613, 0.5952], ["Zr", 0.4133, 0.3708, 0.9075], ["N", 0.6653, 0.5954, 0.4778], ["Zr", 0.5273, 0.6372, 0.5912], ["O", 0.7746, 0.1656, 0.7403], ["O", 0.6361, 0.141, 0.9862], ["O", 0.256, 0.3596, 0.5458], ["O", 0.1169, 0.644, 0.9751], ["O", 0.1905, 0.5148, 0.6455], ["Al", 0.4652, 0.0729, 0.9009], ["N", 0.5531, 0.3606, 0.8007], ["O", 0.7822, 0.2248, 0.6579], ["O", 0.059, 0.184, 0.9626], ["O", 0.4207, 0.0298, 0.5902], ["O", 0.9439, 0.6598, 0.8016], ["N", 0.853, 0.6739, 0.7087], ["Zr", 0.458, 0.3266, 0.7436], ["N", 0.881, 0.3729, 0.9778], ["O", 0.6938, 0.5757, 0.57], ["O", 0.0854, 0.2102, 0.8009], ["O", 0.4294, 0.7894, 0.5731], ["O", 0.9143, 0.0233, 0.8144], ["O", 0.0572, 0.564, 0.8849], ["Zr", 0.2363, 0.9071, 0.8726], ["O", 0.5924, 0.3744, 0.8858], ["N", 0.6174, 0.3524, 0.7141], ["O", 0.1493, 0.8281, 0.8186], ["O", 0.4582, 0.3196, 0.9638], ["Al", 0.4285, 0.7558, 0.7565], ["N", 0.2097, 0.0274, 0.5387], ["O", 0.4036, 0.9507, 0.8736], ["O", 0.2019, 0.0874, 0.6215], ["O", 0.9409, 0.6621, 0.5509], ["Zr", 0.9322, 0.2597, 0.6065], ["O", 0.6138, 0.7095, 0.8558], ["Zr", 0.848, 0.9906, 0.7513], ["O", 0.8896, 0.1138, 0.8925], ["O", 0.58, 0.0563, 0.8183], ["O", 0.1102, 0.6512, 0.4555], ["Zr", 0.4729, 0.8907, 0.6293], ["O", 0.3944, 0.8394, 0.9738], ["O", 0.7742, 0.8329, 0.4882], ["Zr", 0.7272, 0.7295, 0.9059], ["Zr", 0.2155, 0.3874, 0.6876], ["Al", 0.7552, 0.0359, 0.9082], ["Al", 0.2241, 0.7124, 0.7899], ["O", 0.372, 0.6194, 0.6314], ["Zr", 0.6566, 0.3715, 0.65], ["Zr", 0.054, 0.058, 0.9208], ["O", 0.4614, 0.0074, 0.6801], ["O", 0.3114, 0.8288, 0.6546], ["Zr", 0.5682, 0.1499, 0.5836], ["N", 0.4196, 0.2106, 0.8723], ["N", 0.8356, 0.8008, 0.6326], ["Zr", 0.0881, 0.6268, 0.5224], ["O", 0.3722, 0.6928, 0.8039], ["O", 0.727, 0.9012, 0.88], ["N", 0.7127, 0.0615, 0.5598], ["O", 0.1994, 0.9472, 0.9399], ["N", 0.1192, 0.2091, 0.4679], ["O", 0.4075, 0.0738, 0.9507], ["Zr", 0.8965, 0.5465, 0.8475], ["O", 0.9399, 0.0761, 0.6257], ["O", 0.9714, 0.8533, 0.7584], ["Zr", 0.2518, 0.1855, 0.567], ["O", 0.8972, 0.7265, 0.8745], ["N", 0.7277, 0.9471, 0.7041], ["O", 0.4391, 0.4923, 0.5598], ["O", 0.6634, 0.0944, 0.4668], ["O", 0.0972, 0.2866, 0.7253], ["O", 0.8053, 0.4871, 0.6441], ["O", 0.9743, 0.3891, 0.8295], ["O", 0.5549, 0.3999, 0.4982], ["O", 0.7502, 0.5003, 0.8079], ["Zr", 0.7998, 0.9736, 0.6116], ["Al", 0.4099, 0.3656, 0.5207], ["Zr", 0.6832, 0.7709, 0.6893], ["N", 0.3123, 0.2347, 0.7102], ["Zr", 0.9853, 0.2919, 0.5106], ["O", 0.9144, 0.9372, 0.5595], ["O", 0.4515, 0.9556, 0.4912], ["N", 0.1541, 0.0961, 0.8723], ["Al", 0.2234, 0.8654, 0.6986], ["O", 0.8782, 0.3765, 0.563], ["O", 0.1496, 0.8294, 0.5867], ["O", 0.921, 0.7526, 0.9581]]}, "structure_after_r2scan": {"lattice_angstrom": [[11.361, 0.0, 0.0], [0.0, 11.361, 0.0], [0.0, 0.0, 32.035]], "sites_fractional": [["Ge", 0.0344, 0.0703, 0.4456], ["Ge", 0.2428, 0.2627, 0.44], ["Ge", 0.0222, 0.5065, 0.4389], ["Ge", 0.2324, 0.7381, 0.4436], ["Ge", 0.5243, 0.0104, 0.4439], ["Ge", 0.7401, 0.2269, 0.4424], ["Ge", 0.5485, 0.4964, 0.4512], ["Ge", 0.72, 0.718, 0.4488], ["Ge", 0.1338, 0.381, 0.3917], ["Ge", 0.3781, 0.1284, 0.4026], ["Ge", 0.1267, 0.8926, 0.4049], ["Ge", 0.3857, 0.6147, 0.4072], ["Ge", 0.626, 0.3642, 0.3984], ["Ge", 0.8807, 0.1277, 0.3959], ["Ge", 0.6224, 0.8604, 0.4002], ["Ge", 0.8714, 0.6254, 0.403], ["Ge", 0.0007, 0.2543, 0.3521], ["Ge", 0.2546, 0.0028, 0.3562], ["Ge", 0.9995, 0.7549, 0.3583], ["Ge", 0.2607, 0.5102, 0.3537], ["Ge", 0.4964, 0.2484, 0.3545], ["Ge", 0.7496, 0.9942, 0.3558], ["Ge", 0.4934, 0.745, 0.3557], ["Ge", 0.7517, 0.4988, 0.3559], ["Ge", 0.125, 0.125, 0.3103], ["Ge", 0.375, 0.375, 0.3103], ["Ge", 0.125, 0.625, 0.3103], ["Ge", 0.375, 0.875, 0.3103], ["Ge", 0.625, 0.125, 0.3103], ["Ge", 0.875, 0.375, 0.3103], ["Ge", 0.625, 0.625, 0.3103], ["Ge", 0.875, 0.875, 0.3103], ["Ge", 0.0, 0.0, 0.266], ["Ge", 0.25, 0.25, 0.266], ["Ge", 0.0, 0.5, 0.266], ["Ge", 0.25, 0.75, 0.266], ["Ge", 0.5, 0.0, 0.266], ["Ge", 0.75, 0.25, 0.266], ["Ge", 0.5, 0.5, 0.266], ["Ge", 0.75, 0.75, 0.266], ["Ge", 0.125, 0.375, 0.2217], ["Ge", 0.375, 0.125, 0.2217], ["Ge", 0.125, 0.875, 0.2217], ["Ge", 0.375, 0.625, 0.2217], ["Ge", 0.625, 0.375, 0.2217], ["Ge", 0.875, 0.125, 0.2217], ["Ge", 0.625, 0.875, 0.2217], ["Ge", 0.875, 0.625, 0.2217], ["Ge", 0.0, 0.25, 0.1773], ["Ge", 0.25, 0.0, 0.1773], ["Ge", 0.0, 0.75, 0.1773], ["Ge", 0.25, 0.5, 0.1773], ["Ge", 0.5, 0.25, 0.1773], ["Ge", 0.75, 0.0, 0.1773], ["Ge", 0.5, 0.75, 0.1773], ["Ge", 0.75, 0.5, 0.1773], ["Ge", 0.125, 0.125, 0.133], ["Ge", 0.375, 0.375, 0.133], ["Ge", 0.125, 0.625, 0.133], ["Ge", 0.375, 0.875, 0.133], ["Ge", 0.625, 0.125, 0.133], ["Ge", 0.875, 0.375, 0.133], ["Ge", 0.625, 0.625, 0.133], ["Ge", 0.875, 0.875, 0.133], ["Ge", 0.0055, 0.9959, 0.0871], ["Ge", 0.2511, 0.248, 0.086], ["Ge", 0.0062, 0.4927, 0.0887], ["Ge", 0.2533, 0.7495, 0.0856], ["Ge", 0.4972, 0.9996, 0.0888], ["Ge", 0.752, 0.249, 0.0899], ["Ge", 0.497, 0.5012, 0.0873], ["Ge", 0.7477, 0.7513, 0.0886], ["Ge", 0.128, 0.3746, 0.0388], ["Ge", 0.3643, 0.1086, 0.0416], ["Ge", 0.1386, 0.8821, 0.0386], ["Ge", 0.3776, 0.6219, 0.0377], ["Ge", 0.6182, 0.3679, 0.0459], ["Ge", 0.878, 0.1267, 0.046], ["Ge", 0.6237, 0.8778, 0.0439], ["Ge", 0.8699, 0.6151, 0.0481], ["Ge", 0.9783, 0.2646, 0.9994], ["Ge", 0.2911, 0.9638, 0.9803], ["Ge", 0.0105, 0.7287, 0.0095], ["Ge", 0.2255, 0.5248, 0.9898], ["Ge", 0.509, 0.2253, 0.0043], ["Ge", 0.728, 0.0287, 0.0037], ["Ge", 0.5013, 0.76, 0.9963], ["Ge", 0.7848, 0.4517, 0.0089], ["Zr", 0.7901, 0.9874, 0.5088], ["Zr", 0.8254, 0.6224, 0.5989], ["O", 0.1516, 0.5545, 0.8085], ["Al", 0.4403, 0.0313, 0.7773], ["N", 0.5772, 0.7462, 0.6297], ["O", 0.636, 0.3055, 0.5811], ["O", 0.2185, 0.3562, 0.8731], ["O", 0.9775, 0.6152, 0.6395], ["Zr", 0.9001, 0.2158, 0.7038], ["Zr", 0.1705, 0.6878, 0.6262], ["Zr", 0.1629, 0.1281, 0.7459], ["O", 0.0164, 0.8729, 0.8855], ["N", 0.8646, 0.373, 0.7349], ["O", 0.5955, 0.0925, 0.8977], ["O", 0.2102, 0.0033, 0.7044], ["O", 0.9741, 0.0682, 0.7286], ["N", 0.026, 0.4601, 0.4942], ["N", 0.0421, 0.1985, 0.5645], ["Zr", 0.9434, 0.8338, 0.8264], ["Zr", 0.0637, 0.9792, 0.5799], ["Zr", 0.0275, 0.7069, 0.9163], ["O", 0.2482, 0.7638, 0.7392], ["Zr", 0.9139, 0.1753, 0.836], ["Zr", 0.2347, 0.2042, 0.8398], ["O", 0.0743, 0.7904, 0.6753], ["N", 0.797, 0.2978, 0.489], ["Zr", 0.7021, 0.403, 0.5324], ["Al", 0.844, 0.7176, 0.7608], ["O", 0.6147, 0.0043, 0.6289], ["Zr", 0.2165, 0.5378, 0.8698], ["Al", 0.4343, 0.5686, 0.6782], ["Al", 0.9292, 0.7437, 0.6689], ["O", 0.4186, 0.2139, 0.5453], ["Zr", 0.9134, 0.495, 0.6899], ["Zr", 0.5701, 0.2124, 0.8449], ["N", 0.5025, 0.6831, 0.7119], ["O", 0.9849, 0.3254, 0.656], ["O", 0.1744, 0.5838, 0.5693], ["Zr", 0.3332, 0.8975, 0.5307], ["O", 0.4959, 0.1313, 0.74], ["O", 0.4658, 0.8781, 0.7728], ["Zr", 0.0731, 0.3923, 0.779], ["Zr", 0.3204, 0.1168, 0.6603], ["O", 0.0793, 0.4906, 0.7232], ["O", 0.3985, 0.509, 0.8694], ["Zr", 0.7069, 0.3362, 0.7664], ["Zr", 0.5697, 0.4999, 0.8438], ["O", 0.2665, 0.4843, 0.9382], ["O", 0.7188, 0.5431, 0.8852], ["N", 0.7402, 0.8231, 0.7878], ["O", 0.269, 0.2881, 0.627], ["O", 0.1993, 0.7122, 0.8916], ["O", 0.2362, 0.3219, 0.7849], ["O", 0.2957, 0.0822, 0.7905], ["Zr", 0.6104, 0.0903, 0.6899], ["O", 0.3354, 0.3549, 0.4692], ["O", 0.7813, 0.9761, 0.9552], ["O", 0.5949, 0.718, 0.953], ["Zr", 0.5978, 0.8596, 0.8214], ["O", 0.5355, 0.5006, 0.6423], ["O", 0.3524, 0.4541, 0.7052], ["O", 0.7479, 0.2269, 0.8212], ["O", 0.5108, 0.2019, 0.644], ["O", 0.2441, 0.764, 0.4991], ["O", 0.9312, 0.0795, 0.4893], ["Zr", 0.2739, 0.4473, 0.5938], ["Zr", 0.3913, 0.3558, 0.908], ["N", 0.6524, 0.594, 0.4758], ["Zr", 0.5084, 0.6239, 0.589], ["O", 0.7527, 0.1499, 0.7384], ["O", 0.6249, 0.1347, 0.9846], ["O", 0.2396, 0.3463, 0.544], ["O", 0.1096, 0.6335, 0.9761], ["O", 0.1689, 0.4996, 0.6436], ["Al", 0.4386, 0.0599, 0.9015], ["N", 0.5284, 0.3436, 0.7989], ["O", 0.7629, 0.2122, 0.6567], ["O", 0.0417, 0.1724, 0.9601], ["O", 0.4095, 0.0103, 0.5849], ["O", 0.9155, 0.6485, 0.8029], ["N", 0.8319, 0.6618, 0.7081], ["Zr", 0.4354, 0.314, 0.7416], ["N", 0.877, 0.3696, 0.9772], ["O", 0.6762, 0.5624, 0.5685], ["O", 0.0623, 0.1958, 0.8007], ["O", 0.4126, 0.7747, 0.5709], ["O", 0.8915, 0.0077, 0.8137], ["O", 0.0284, 0.5488, 0.8866], ["Zr", 0.2134, 0.8923, 0.8733], ["O", 0.5674, 0.3615, 0.8833], ["N", 0.5954, 0.3403, 0.7128], ["O", 0.1299, 0.8118, 0.818], ["O", 0.4502, 0.3105, 0.9629], ["Al", 0.4072, 0.7426, 0.7529], ["N", 0.196, 0.0126, 0.537], ["O", 0.3794, 0.9369, 0.8737], ["O", 0.1889, 0.0704, 0.6193], ["O", 0.9233, 0.6462, 0.5492], ["Zr", 0.9152, 0.2464, 0.6049], ["O", 0.5822, 0.6983, 0.8523], ["Zr", 0.8257, 0.9758, 0.7506], ["O", 0.8652, 0.0995, 0.8913], ["O", 0.5535, 0.0439, 0.816], ["O", 0.1034, 0.6452, 0.4546], ["Zr", 0.453, 0.876, 0.6273], ["O", 0.3807, 0.8351, 0.9732], ["O", 0.7627, 0.83, 0.4851], ["Zr", 0.6925, 0.7177, 0.902], ["Zr", 0.1904, 0.3745, 0.6864], ["Al", 0.7306, 0.0219, 0.9068], ["Al", 0.2074, 0.6966, 0.7893], ["O", 0.3515, 0.6043, 0.6293], ["Zr", 0.6368, 0.3577, 0.6489], ["Zr", 0.0303, 0.0423, 0.9207], ["O", 0.4419, 0.9932, 0.6773], ["O", 0.2897, 0.8143, 0.6526], ["Zr", 0.5527, 0.1347, 0.5818], ["N", 0.3955, 0.1963, 0.8716], ["N", 0.8143, 0.7854, 0.6311], ["Zr", 0.0733, 0.6195, 0.5209], ["O", 0.3576, 0.6743, 0.7993], ["O", 0.6988, 0.8892, 0.8776], ["N", 0.6977, 0.051, 0.5575], ["O", 0.1741, 0.9292, 0.9392], ["N", 0.1116, 0.2009, 0.4667], ["O", 0.373, 0.066, 0.9499], ["Zr", 0.8694, 0.5329, 0.8483], ["O", 0.9225, 0.0629, 0.6242], ["O", 0.9485, 0.8382, 0.7585], ["Zr", 0.2356, 0.173, 0.5651], ["O", 0.8694, 0.7122, 0.8775], ["N", 0.7051, 0.9312, 0.7031], ["O", 0.4214, 0.4781, 0.5589], ["O", 0.6592, 0.089, 0.4633], ["O", 0.0739, 0.2723, 0.7252], ["O", 0.7849, 0.4732, 0.6437], ["O", 0.9483, 0.3772, 0.8284], ["O", 0.5447, 0.3937, 0.4976], ["O", 0.7237, 0.486, 0.8063], ["Zr", 0.7846, 0.9594, 0.6088], ["Al", 0.3977, 0.3554, 0.5197], ["Zr", 0.6628, 0.7561, 0.6871], ["N", 0.2882, 0.2229, 0.709], ["Zr", 0.9785, 0.2829, 0.5086], ["O", 0.898, 0.9271, 0.5572], ["O", 0.4487, 0.9533, 0.4887], ["N", 0.1293, 0.0792, 0.8713], ["Al", 0.2021, 0.8523, 0.6969], ["O", 0.8666, 0.3687, 0.5627], ["O", 0.1193, 0.8108, 0.5857], ["O", 0.929, 0.7659, 0.9635]]}, "definitions": "The barrier for holes is the channel's valence edge less the insulator's, and that for electrons is the insulator's conduction edge less the channel's. By our own rule, the glass's valence edge passes over one filled level for every 20 anions, which in oxides usually puts it 0.2 to 0.7 eV under the highest, and with nitrogen can put it further. Its conduction edge passes over up to as many empty levels that are spread over fewer than ten atoms.", "run_times": ["r²SCAN and HSE06 on the channel's crystal in our DFT code (8 atoms): 44 s on 16 vCPUs (Intel Xeon).", "melt, quench and vibrations of the glass with PET-MAD, 6 runs (109 atoms): 1,829 to 2,073 s each on 4 vCPUs (AMD EPYC).", "r²SCAN relaxation of the glass in our DFT code, 6 runs (109 atoms): 206 to 485 s each on 16 vCPUs (AMD EPYC, Intel Xeon).", "levels of the glass in our DFT code, once with HSE06 and twice with dielectric-dependent PBE0, 6 runs (109 atoms): 236 to 750 s each on 16 vCPUs (AMD EPYC, Intel Xeon).", "melt and quench of the insulator on the channel with PET-MAD, 10 runs (239 atoms): 1,208 to 2,000 s each on 16 vCPUs (AMD EPYC).", "r²SCAN relaxation of the stack in our DFT code, 10 runs (239 atoms): 218 to 669 s each on 16 vCPUs (AMD EPYC, Intel Xeon)."]}